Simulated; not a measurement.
{"formula": "Y2Rh3PdGe4", "space_group": "P-4m2", "property": "orbital make-up of the electronic states", "method": {"name": "r²SCAN, with Löwdin's projections of the states", "program": "our DFT code", "known_error": "In our tests on 61 crystals, our DFT code and VASP agreed within 0.05 eV on a centre and 1 point on a share nine times in ten, but another choice of orbitals often changes a share by 10 to 60% of itself, and typically moves a centre by 0.1 eV, or by 0.3 for an early metal's d and 0.7 for a metal's p."}, "notes": ["Our DFT code projects the states on free atoms' orbitals, made orthogonal by Löwdin's method, and our own script averages over energy, so counts and shares are approximate.", "A shell's centre is the mean energy of the middle 80% of its filled states, over all its element's atoms, and its marks are the means around their 10% and 90% points. Its count includes its share of the bonds, so a formally empty shell has one too.", "Energies are from the Fermi level, and states are counted down to −12 eV, or −17 for Y 4d, Ge 4s and Ge 4p. A shell may have gaps between its marks, so its centre is a mean and needn't be a level. Weight in a distant band can pull a mark far out, and the centre too.", "Densities of states are of both spins, and are converged to about 5%, except beside narrow peaks and in dips. Those at the Fermi level are averaged over about 0.1 eV, so beside a steep edge they take in its tail.", "The rest of the states lies in shells that aren't named, such as most elements' outer s, or in no orbital, as between the atoms. Most metals' empty p shells aren't projected on, so their neighbours' counts and shares take in part of that weight.", "The d shell of Y is wide enough to take in part of the neighbours' states, so its weight in the filled states and at the Fermi level can be too high."], "structure": {"cell": {"a": 4.174, "c": 10.151}, "sites": [["Y", "2g", 0, 0.5, 0.2586], ["Rh", "1a", 0, 0, 0], ["Rh", "2g", 0, 0.5, 0.6273], ["Pd", "1b", 0.5, 0.5, 0], ["Ge", "1c", 0.5, 0.5, 0.5], ["Ge", "1d", 0, 0, 0.5], ["Ge", "2g", 0, 0.5, 0.8629]], "relaxed_in": "r²SCAN", "starting_structure": "a calculated one from the Alexandria database"}, "values": {"filled_shells": {"Y 4d": {"electrons_per_atom": 2.0, "centre_eV": -2.56, "lower_mark_eV": -7.8, "upper_mark_eV": -0.3}, "Rh 4d": {"electrons_per_atom": 8.4, "centre_eV": -2.94, "lower_mark_eV": -5.1, "upper_mark_eV": -1.2}, "Pd 4d": {"electrons_per_atom": 9.2, "centre_eV": -3.88, "lower_mark_eV": -5.3, "upper_mark_eV": -2.2}, "Ge 4s": {"electrons_per_atom": 1.3, "centre_eV": -9.37, "lower_mark_eV": -10.9, "upper_mark_eV": -4.5}, "Ge 4p": {"electrons_per_atom": 2.8, "centre_eV": -3.65, "lower_mark_eV": -6.1, "upper_mark_eV": -0.7}}, "states_at_the_fermi_level_per_eV_per_atom": 0.47, "mean_states_per_eV_per_atom_in_ranges_from_the_fermi_level": {"−1.5 to 0 eV": 0.54, "−0.3 to 0 eV": 0.56, "0 to 0.3 eV": 0.51, "0 to 1.5 eV": 0.42}, "shares_at_the_fermi_level_percent": {"Rh 4d": 30, "Ge 4p": 29, "Y 4d": 27, "Pd 4d": 7, "Ge 4s": 2, "the rest": 5}, "states_at_the_fermi_level_per_eV_per_atom_of_its_element": {"Y 4d": 0.63, "Rh 4d": 0.47, "Pd 4d": 0.33, "Ge 4s": 0.023, "Ge 4p": 0.34}}, "ground_state": {"method": "r²SCAN", "program": "our DFT code", "energy_above_hull_meV_per_atom": 52, "magnetic_order": "none"}, "notes_on_the_results": {"notes": ["Within 1.5 eV of the Fermi level the density of states, per eV and atom and averaged over about 0.1 eV, is highest (0.62) at −0.25 eV. Within 1.5 eV of the Fermi level it is lowest (0.28) at +1.00 eV."]}, "run_times": {"this_property": ["Our DFT code, r²SCAN single point with density of states (10 atoms, 324 k-points, 1,792-point k-mesh for the density of states): 40 s on 16 vCPUs (AMD EPYC)."]}}